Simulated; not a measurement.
{"formula": "Ba2CrTaS6", "space_group": "R-3m", "property": "a calculation that gave no result", "of": {"calculation": "the electrons' response", "settings": {"functional": "hse06"}}, "method": {"name": "the electrons' response in HSE06, for the crystal as relaxed in r²SCAN", "program": "dft"}, "notes": ["The remaining notes are on the crystal's structure and ground state.", "r²SCAN can choose the wrong magnetic order, or give one to a crystal that really has none."], "caution": "The crystal's structure or ground state is in some doubt; see the notes after the results.", "structure": {"cell": {"a": 6.83, "c": 34.289}, "sites": [["Ba", "6c", 0, 0, 0.1204], ["Ba", "6c", 0, 0, 0.2938], ["Cr", "6c", 0, 0, 0.4146], ["Ta", "3a", 0, 0, 0], ["Ta", "3b", 0, 0, 0.5], ["S", "18h", 0.1628, 0.8372, 0.4564], ["S", "18h", 0.1666, 0.8334, 0.6256]], "relaxed_in": "r²SCAN", "starting_structure": "a calculated one from the Alexandria database"}, "ground_state": {"method": "r²SCAN", "program": "dft", "energy_above_hull_meV_per_atom": 29, "magnetic_order": "antiferromagnetic"}, "notes_on_the_results": {"notes": ["It was stopped before it finished.", "The remaining notes are on the crystal's structure and ground state.", "Without a U, the gap in r²SCAN of a compound with moments on an open d shell can be several times too narrow."]}, "run_times": {"this_calculation": ["HSE06 single point (40 atoms, 12 k-points, spin-polarised): 5.6 min on 16 vCPUs (Intel Xeon).", "HSE06 DFPT permittivity and Born charges with their ground state, unfinished (40 atoms, 12 k-points, spin-polarised): 10 h on 32 vCPUs (AMD EPYC).", "Together these used 322 vCPU-hours."]}}